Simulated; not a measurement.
{"formula": "Y9Al5S21", "space_group": "R3", "property": "band gap", "method": {"name": "HSE06, without phonons or spin–orbit coupling, but for the values that name the coupling", "program": "dft", "known_error": "In our tests on 150 semiconductors to which it gave 1 to 4 eV, HSE06 missed the measured gap by 0.3 eV on average, and was up to about 1 eV too narrow in ionic ones."}, "notes": ["Whether the gap is direct is left open, since the calculated cell is nearly 3 copies of a smaller one, whose bands it folds together."], "structure": {"cell": {"a": 16.695, "c": 18.307}, "sites": [["Y", "9b", 0.0202, 0.8254, 0], ["Y", "9b", 0.0244, 0.8196, 0.3226], ["Y", "9b", 0.0294, 0.826, 0.6604], ["Y", "9b", 0.1531, 0.4622, 0.4886], ["Y", "9b", 0.1565, 0.466, 0.8291], ["Y", "9b", 0.1611, 0.4689, 0.1654], ["Al", "3a", 0, 0, 0.212], ["Al", "3a", 0, 0, 0.3939], ["Al", "3a", 0, 0, 0.7108], ["Al", "3a", 0, 0, 0.8933], ["Al", "9b", 0.0014, 0.3383, 0.6864], ["Al", "9b", 0.0043, 0.6682, 0.5197], ["S", "9b", 0.0002, 0.3347, 0.8982], ["S", "9b", 0.001, 0.6689, 0.7315], ["S", "9b", 0.0103, 0.4598, 0.4033], ["S", "9b", 0.0105, 0.886, 0.4574], ["S", "9b", 0.0112, 0.8921, 0.7965], ["S", "9b", 0.0129, 0.8847, 0.1438], ["S", "9b", 0.0184, 0.4659, 0.74], ["S", "9b", 0.0238, 0.4625, 0.0708], ["S", "9b", 0.119, 0.0113, 0.2976], ["S", "9b", 0.1235, 0.0086, 0.9571], ["S", "9b", 0.1252, 0.7824, 0.9066], ["S", "9b", 0.1293, 0.0151, 0.6427], ["S", "9b", 0.1292, 0.7723, 0.2376], ["S", "9b", 0.1331, 0.7816, 0.5699]], "relaxed_in": "r²SCAN", "starting_structure": "a calculated one from the Materials Project"}, "values": {"band_gap_eV": 3.36, "gap_type": null, "least_direct_gap_eV": null, "band_gap_with_spin_orbit_eV": 3.32}, "ground_state": {"method": "r²SCAN", "program": "dft", "energy_above_hull_meV_per_atom": 7, "band_gap_eV": 2.84, "magnetic_order": "none"}, "notes_on_the_results": {"notes": ["The gap with spin–orbit coupling is HSE06's, less the 0.04 eV that the coupling takes from the gap in r²SCAN on this structure."]}, "run_times": {"this_property": ["HSE06 single point with band energies (70 atoms, 4 k-points, bands at 4 k-points): 4.9 min on 32 vCPUs (Intel Xeon).", "r²SCAN+SOC single point with band energies (70 atoms, 2×2×2 k-mesh, with a search for the band edges over many further k-points): 10 min on 16 vCPUs (Intel Xeon).", "Together these used 5.3 vCPU-hours.", "Of these, the runs added for a study of the band edges with spin–orbit coupling (methods run: r²SCAN+SOC) used 2.7 vCPU-hours.", "A calculation may also rest on runs that weren't added for it."]}}